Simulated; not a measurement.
{"formula": "CaPd3Ga2", "space_group": "P6/mmm", "property": "plasma frequency and Fermi velocity", "method": {"name": "r²SCAN", "program": "The DFT code and BoltzTraP2 26.3.1", "known_error": "In our tests on 28 metals, its plasma frequencies missed the measured ones by 13% in the median and were mostly too high, most of all in the magnets Fe and FeSn, at 1.7 and 2.6 times the measured."}, "notes": ["BoltzTraP2 interpolated the bands from 396 irreducible k-points. The sums over the Fermi surface are at 300 K, without spin–orbit coupling. The plasma frequency is Drude's, unscreened. All electrons are taken to have one mean free path λ, which isn't calculated. Correlations that make electrons heavier are left out."], "structure": {"cell": {"a": 5.6, "c": 3.929}, "sites": [["Ca", "1a", 0, 0, 0], ["Pd", "3g", 0.5, 0, 0.5], ["Ga", "2c", "1/3", "2/3", 0]], "relaxed_in": "r²SCAN", "starting_structure": "a calculated one from the Open Quantum Materials Database"}, "values": {"plasma_frequency_eV": 5.1, "rms_fermi_velocity_1e5_m_per_s": 9.34, "resistivity_times_mean_free_path_1e-16_ohm_m2": 19.9, "lowest_plasma_frequency_eV": 2.49, "highest_plasma_frequency_eV": 8.1, "resistivity_times_mean_free_path_along_best_axis_1e-16_ohm_m2": 8.52, "resistivity_times_mean_free_path_along_worst_axis_1e-16_ohm_m2": 60.2}, "ground_state": {"method": "r²SCAN", "program": "dft", "energy_above_hull_meV_per_atom": 11, "magnetic_order": "none"}, "notes_on_the_results": {"notes": ["The plasma frequency is 2.49 eV in the ab plane and 8.10 along c, with a root mean square of 5.10. On their own k-mesh, these sums have 0.20 states per eV and atom at the Fermi level.", "The resistivity times λ is 60.2 × 10⁻¹⁶ Ω m² in the ab plane and 8.52 along c, with a harmonic mean of 19.9.", "The remaining notes are on the crystal's structure and ground state.", "The crystal lies 11 meV per atom above another structure of this formula, one from our own calculations in space group Imma."]}, "run_times": {"this_property": ["r²SCAN single point with band energies, 4 runs (6 atoms, 490 k-points): from 12 s (bands at 84 k-points) to 28 s (bands at 320 k-points) on 4 vCPUs (AMD EPYC), summing to 79 s.", "r²SCAN single point with band energies (6 atoms, 490 k-points, bands at 396 k-points): 6 s on 16 vCPUs (AMD EPYC).", "BoltzTraP2, band interpolation and Boltzmann transport, 3 runs (6 atoms, 5 bands): from 9 s (84 irreducible k-points) to 11 s (396 irreducible k-points) on 4 vCPUs (Intel Xeon), summing to 31 s.", "Together these used 8.9 vCPU-minutes."]}}